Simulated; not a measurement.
{"formula": "ScSI", "space_group": "Pmmn", "property": "an insulator's quasiparticle gap, with spin–orbit coupling", "method": {"name": "G₀W₀ with spin–orbit coupling, starting from the crystal as relaxed in r²SCAN+rVV10", "program": "dft", "run_in": "G₀W₀ with spin–orbit coupling", "as_run": ["G₀W₀ from r²SCAN, by the DFT code, on the structure that r²SCAN+rVV10 relaxed in the DFT code, with the screening's full dependence on frequency and without phonons. Each band edge is then moved as spin–orbit coupling moves it in r²SCAN."], "by_quantity": ["band gap, least direct gap: G₀W₀ from r²SCAN, plus r²SCAN's shift by spin–orbit coupling"], "in_general": "One step of many-body perturbation theory corrects the band edges, usually r²SCAN's. With elements beyond Ni, each then moves as spin–orbit coupling moves it in r²SCAN. Excitons and phonons are left out. On 23 heavy-atom crystals it missed measured gaps by 0.2 eV on average and 0.9 at worst, mostly too wide. Beyond those, CsF's was 0.8 too narrow. Copper's filled d levels make gaps about 1 eV too narrow, probably partly because our basis is incomplete. The DFT code calculates the quasiparticle levels, and r²SCAN's with and without the coupling. Our own scripts extrapolate the first in plane waves and k-points, interpolate them onto the crystal's denser bands, and add the coupling's effect.", "caveats": ["No parameter was fitted to measurement, but r²SCAN is G₀W₀'s usual start here because it came nearest to measured gaps in tests, which may have included this crystal."]}, "notes": ["G₀W₀ from r²SCAN, by the DFT code, on the structure that r²SCAN+rVV10 relaxed in the DFT code, with the screening's full dependence on frequency and without phonons. Each band edge is then moved as spin–orbit coupling moves it in r²SCAN."], "caution": "Some of these results are doubtful; see the notes after them.", "values": {"band_gap_by_G₀W₀_plus_r²SCAN's_shift_by_spin–orbit_coupling_in_eV": 3.22, "least_direct_gap_by_G₀W₀_plus_r²SCAN's_shift_by_spin–orbit_coupling_in_eV": 3.32, "excess_of_the_least_direct_gap_over_the_band_gap_by_G₀W₀_plus_r²SCAN's_shift_by_spin–orbit_coupling_in_eV": 0.09}, "structure": {"origin_choice": 2, "cell": {"a": 3.901, "b": 5.07, "c": 8.939}, "sites": [["Sc", "2a", 0.25, 0.25, 0.1122], ["S", "2b", 0.25, 0.75, 0.0767], ["I", "2b", 0.25, 0.75, 0.6512]], "relaxed_in": "r²SCAN+rVV10", "starting_structure": "a calculated one, made by putting other elements into a structure from the Materials Project or the Crystallography Open Database and relaxing it with the learned potential PET-OMat"}, "notes_on_the_results": {"notes": ["Band gap in G₀W₀, with spin–orbit coupling: 3.22 eV, indirect, from Γ to a point near k = (0.25, 0.03, 0.49). The least direct gap is 3.32 eV, at Γ. Here k is in the reciprocal axes of the conventional cell. Without the coupling the band gap is 3.37 eV. The steps and the error that follow are of that gap.", "In r²SCAN without rVV10, G₀W₀'s two edge states lie 2.01 eV apart. With bare exact exchange in place of r²SCAN's exchange and correlation they would lie 10.0 eV apart, so screening takes back 6.7 eV. The quasiparticles' weights Z are 0.77 at the top and 0.74 at the bottom.", "Convergence: 48 k-points, with the screening and the empty bands cut off at 100 eV, give an unconverged 3.38 eV. Extrapolating the mesh, from 24 and 48 points, changes that by −0.01 eV. Extrapolating the basis, by runs with harder PAW files and cutoffs of up to 260 eV on a coarser mesh, and by a remainder that is fitted to higher cutoffs in small cells, changes it by 0.00 eV. An edge lies between the mesh's points, where the correction is interpolated. The numerical error is about ±0.06 eV, mostly from the basis."], "on_the_method": {"caveats": ["An edge lies between the mesh's points, where the correction is interpolated. The numerical error is about ±0.06 eV, mostly from the basis."], "uncertainty_of_the_calculation": {"band gap": "0.06 eV"}}}, "run_times": {"this_calculation": ["G₀W₀@r²SCAN quasiparticle energies with their ground state, 6 runs (6 atoms): from 13 s (4 k-points, 435 bands, 100 eV screening cutoff) to 72 s (48 k-points, 435 bands, 100 eV screening cutoff) on 4 vCPUs (AMD EPYC), summing to 3.9 min.", "r²SCAN+rVV10 single point with band energies, 2 runs (6 atoms, 60 k-points): 4 s (bands at 18 k-points) and 4 s (bands at 1 k-point) on 4 vCPUs.", "r²SCAN single point, 2 runs (6 atoms): 3 s (60 k-points) and 10 s (210 k-points) on 4 vCPUs.", "r²SCAN single point with band energies (6 atoms, 60 k-points, bands at 85 k-points): 4 s on 16 vCPUs (AMD EPYC).", "r²SCAN single point with band energies, 3 runs (6 atoms, 60 k-points): from 5 s (bands at 27 k-points) to 7 s (bands at 55 k-points) on 4 vCPUs (Intel Xeon 6975P-C), summing to 17 s.", "r²SCAN+SOC single point with band energies (6 atoms, 60 k-points, with a search for the band edges over many further k-points): 8 s on 4 vCPUs (AMD EPYC 9R45).", "Together these used 20 vCPU-minutes."]}}